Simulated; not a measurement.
{"formula": "Re", "space_group": "P6_3/mmc", "property": "Raman spectrum", "method": {"name": "harmonic modes at Γ, from force constants by perturbation theory in r²SCAN", "program": "The DFT code, with our own scripts for the modes and their symmetries", "known_error": "In our tests on 8 metals, half of 23 measured Raman lines were met within 2.1%, but three were 13 to 15% off."}, "notes": ["The lines' areas aren't calculated.", "The k-points can move a metal's low modes far: in our tests a denser mesh raised one by half in one metal, and made a large imaginary one real in another.", "The values leave out spin–orbit coupling."], "caution": "Some of these results are doubtful; see the notes after them.", "structure": {"cell": {"a": 2.758, "c": 4.462}, "sites": [["Re", "2c", "1/3", "2/3", 0.25]], "relaxed_in": "r²SCAN", "starting_structure": "a measured one from the Crystallography Open Database"}, "values": {"lines_allowed_by_symmetry": 1, "strongest_line_cm-1": 115, "strongest_line_percent_of_area": null, "strongest_line_efficiency_1e-9_per_cm_per_sr": null, "total_efficiency_1e-9_per_cm_per_sr": null, "lines": [{"frequency_cm-1": 115, "symmetry": "E2g"}], "optical_modes_by_where_symmetry_allows_them": {"Raman": "E2g", "neither Raman nor infrared": "B1g"}}, "ground_state": {"method": "r²SCAN", "program": "dft", "energy_above_hull_meV_per_atom": 0, "magnetic_order": "none"}, "notes_on_the_results": {"notes": ["In r²SCAN the crystal has no gap, so any laser would be in resonance.", "A separate calculation of its harmonic spectrum, by frozen waves, found no imaginary mode at its own wavevectors.", "The remaining notes are on the crystal's structure and ground state.", "Learned potentials relaxed some other structures of this formula and put them higher, and DFT didn't calculate them, so one may still be lower."]}, "run_times": {"this_property": ["r²SCAN DFPT Γ-point phonons with their ground state (2 atoms, 8,640 k-points): 66 s on 16 vCPUs (AMD EPYC)."]}}